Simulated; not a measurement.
{"film": "amorphous InGaZnO₄", "gas": "O₂", "method": "Plane-wave PAW DFT in VASP 6.6.1, at Γ, in fixed periodic cells with one neutral molecule or atom of the gas. The learned potential PET-MAD-S 1.6, with D3, proposed the sites and paths, and chose the optimiser's steps. It knows no spin, so it was shown N₂ in place of O₂. The search can therefore miss places where O₂ takes an electron from the film or reacts with it. Any structure here was then relaxed on r²SCAN+rVV10's own forces, with a cutoff of 400 eV and VASP's standard PAW datasets for most non-metals. Those settings also gave the vibrations, and leave multiple bonds such as N₂'s about 1% too long. Energies are single points at those structures, with more accurate datasets and a cutoff of 600 eV, in r²SCAN+rVV10, rev-vdW-DF2, PBE0-D3(BJ) and r²SCAN. The last lacks long-range dispersion, and any of them may prefer another site or path than the first's. O₂ is held in its triplet. Energies have no zero-point or thermal term, unless they say so.", "cells": "The film is modelled by 6 periodic cells, with no surface, which were chosen from 8 for a low energy and a wide gap. First the learned potential PET-MAD-S 1.6 quenched them from the melt at a median of about 60 K/ps, with springs to keep hot anions from pairing. r²SCAN, in an earlier build of our DFT code, then aged each by keeping whichever of over 100 local disturbances lowered it, and r²SCAN+rVV10 relaxed it to zero stress. This case tried 5 of them, with their atoms relaxed again in VASP.", "check_against_measurements": "This case has no verdict of its own. r²SCAN+rVV10's medians, with zero-point energy, were compared with measurements by marks that were set beforehand. Plain, melt-quenched amorphous SiO₂ passes, against silica glass. For He, Ne, H₂, O₂, Ar and N₂ the barriers to diffusion are off by 0.11 eV (14%) on average, and the permeabilities, at 200 to 1,000 °C, by a factor of 5. With Kr too, the permeabilities' activation energies are off by 0.16 eV (19%). Ar's barriers are too high, and O₂'s and N₂'s too low. SiO₂ of ordinary density that was built by bond switching is too open: its permeabilities are about 30 times too high, and their activation energies just miss their mark of 25%. A looser set of four barriers to diffusion, whose real films may differ from these cells, is off by 44%, and misses its mark of 35%. He's in amorphous ZrSiO₄ is within 1%, and water's is too low by under 10% in SiO₂ and by about a quarter in porous SiCOH, but H₂'s in hydrogenated carbon is six times too high. Against membranes that probably have pores or defects, with no mark, the activation energies of He and H₂ in SiC:H are six to eight times too high, and in the most methylated SiCOH, He's is about 20% too high and CO₂'s a third of the measured one. So a deposited film may pass a gas far more easily than these cells do.", "known_errors": "These are of the barrier to permeation in r²SCAN+rVV10, with percentages of the values' mean size. A case's cells scatter by 0.42 eV (37%) on average, as a standard deviation, so a median of five is itself rough. In cells of 22 films, nearly all of light elements, eight k-points or single points in a second code (our DFT code) each moved it by under 0.01 eV (under 1%) on average. Relaxing at the final settings moved it by 0.02 eV (1%), mostly through one cell that fell by a fifth. In the learned potential, eight copies of the cell with one molecule lowered it by 0.04 eV (3%) on average, and by up to 0.12 eV, in the 20 that converged. A harder search from another seed gave the same value, to 0.03 eV, in 24 of 28 cells, a lower one in two, a higher one in one, and no path in one. ", "film_alone": {"atoms_in_a_cell": {"Ga": 15, "In": 15, "O": 60, "Zn": 15}, "density_g_per_cm3": 6.11, "median_gap_at_Γ_eV": {"r²SCAN+rVV10": 1.43, "rev-vdW-DF2": 0.98, "PBE0-D3(BJ)": 3.34, "r²SCAN": 1.48}}, "definitions": "A cell's path is the lowest that was found on which the gas can go on without end, in any one direction, through the periodic film. A window is a narrow place between two voids, and a top is a maximum of the energy along a path. The barrier to permeation is the highest top's energy minus the free gas's, and is negative where the whole path lies below that. The barrier to diffusion is that top's energy minus the cell's lowest site's, for a gas that has come to equilibrium among the sites. The gas has to stay whole, with no new covalent bond, though it may bind to a metal's ion, and H₂O, NH₃, HF and H₂ to any cation. Nothing here includes pinholes, cracks, grain boundaries, pores wider than a cell or transport after a reaction, any of which can carry far more in a real film. The potential searched the windows, dropping any hop in which the gas reacts, and it alone shows that a path joins up. DFT converged those of its tops that could be the highest, and their rivals, and then relaxed to both sides of the highest. A ring is a loop of the film's bonds at that top. The gas is followed in straight lines from the top to the minima on both sides, and may cross the smallest ring well before or after the top, which counts only if that ring is still whole. A larger ring is also named if one was found around the gas at the top. A top's lowest vibration is taken for the one along the path, and is left out. The gas's vibrations are harmonic, with the film held. One whose force constant is negative or under 0.05 eV/Å² is listed as soft, and is raised to that wherever it's used. The film's strain energy is that of its atoms as they stand, with the gas taken away, minus the relaxed film's. Two of the film's atoms count as bonded up to 0.33 Å beyond their covalent radii's sum, but not a metal to a metal, Si or Ge, nor two cations that only share an edge. A bond is listed as broken or made only if their distance also changes by more than 0.5 Å.", "cells_with_a_value": 5, "doubts": ["Some of these results are doubtful; see the notes after them."], "median_barrier_to_permeation_eV": {"r²SCAN+rVV10": 3.21, "rev-vdW-DF2": 3.22, "PBE0-D3(BJ)": 4.02, "r²SCAN": 3.61}, "methods_with_dispersion_agree_on_that": {"on_the_sign": true, "spread_eV": 0.81, "as_a_percent_of_r²SCAN+rVV10's": 25}, "median_barrier_to_diffusion_eV": {"r²SCAN+rVV10": 2.55, "rev-vdW-DF2": 2.44, "PBE0-D3(BJ)": 2.66, "r²SCAN": 2.56}, "r²SCAN+rVV10's_medians_with_the_gas's_zero-point_energy_eV": {"permeation": 3.27, "diffusion": 2.55}, "rough_permeability": {"about": "By transition-state theory at each cell's highest top alone: (kT/h) × (q_top/q_gas) × exp(−E/kT) × L²/(3V) ÷ RT. E is the barrier to permeation with no zero-point energy, L the path's repeat and V the cell's volume. q_top is the partition function of the gas's vibrations there, less the lowest, and q_gas the free ideal gas's in a unit volume, both from the bottoms of their wells. Every method takes r²SCAN+rVV10's vibrations. For a dilute gas, the flux through a film is this times the difference in pressure, divided by the thickness. It leaves out other paths and tops, tunnelling, the film's own motion and any change in the film on heating. It's therefore uncertain by a power of ten at best, and by many where the barrier is high, the film is cold or the cells differ.", "median_log10_of_mol_per_m_s_Pa": {"25 °C": {"r²SCAN+rVV10": -71.0, "rev-vdW-DF2": -71.0, "PBE0-D3(BJ)": -84.6, "r²SCAN": -77.7}, "200 °C": {"r²SCAN+rVV10": -50.6, "rev-vdW-DF2": -50.6, "PBE0-D3(BJ)": -59.2, "r²SCAN": -54.8}, "400 °C": {"r²SCAN+rVV10": -40.2, "rev-vdW-DF2": -40.3, "PBE0-D3(BJ)": -46.3, "r²SCAN": -43.2}}, "r²SCAN+rVV10's_in_each_cell": {"25 °C": [-68.0, -78.0, -76.0, -67.6, -71.0], "200 °C": [-48.7, -55.1, -53.7, -48.3, -50.6], "400 °C": [-38.9, -43.4, -42.4, -38.4, -40.2]}}, "by_cell": {"cell 1": {"search": "The potential tried 71 windows and relaxed 114 hops among 76 sites, in 71,668 force calls. The path repeats after 10.8 Å. DFT was run at 2 of its 19 tops, and at 2 of rival paths. It found a dip beside the highest, and so searched on beyond that.", "highest_top": {"energy_above_the_free_gas_eV": {"r²SCAN+rVV10": 3.04, "rev-vdW-DF2": 2.97, "PBE0-D3(BJ)": 3.79, "r²SCAN": 3.43}, "r²SCAN+rVV10": {"it_is": "a converged saddle", "zero-point_energy_above_the_free_gas's_eV": 0.05, "gas's_wavenumbers_per_cm": [210, 270, 310, 400, 1260], "gas's_bonds_Å": [1.269], "nearest_contacts_Å": "O···O 2.20, O···In 2.24, O···Zn 2.24, O···O 2.35, O···O 2.44, O···O 2.51", "gas's_Bader_charge": -0.41, "gas's_share_of_its_free_spin": 0.76, "from_its_centre_to_the_untouched_film's_nearest_atom_Å": 1.91, "film's_largest_move_Å": "O 1.69", "film's_strain_energy_eV": 1.98, "part_of_that_which_stays_once_the_film_is_relaxed_without_the_gas_eV": 0.36, "film's_bonds_changed": {"broken": {"In–O": 2, "Zn–O": 3}, "made": {"Ga–O": 1, "Zn–O": 1}}, "gas's_atoms_from_its_centre_Å": "O 0.21 -0.60 0.03; O -0.21 0.60 -0.03", "film's_atoms_within_4_Å_of_that_centre": "O 2.18 0.34 -0.19; In -1.94 1.07 -1.36; O 0.06 0.37 -2.61; O -2.51 0.14 0.84; O 0.13 1.80 1.96; Zn 0.28 -2.09 1.71; Ga 1.80 1.87 1.01; Ga -1.44 0.62 2.33; O -1.02 -2.70 0.18; In 1.86 -0.71 -2.14; O -0.49 -0.84 2.86; Ga -2.57 -1.63 0.21; O -2.53 -0.90 -1.54; Ga 0.95 2.04 -2.23; O 1.54 2.89 -0.63; O 1.43 -2.66 -1.61; O -0.81 2.83 -2.09; Zn -0.28 -3.58 -1.37; O 3.19 1.16 2.03; O -2.94 2.65 -0.31"}}, "barrier_to_diffusion_eV": {"r²SCAN+rVV10": 2.2, "rev-vdW-DF2": 1.82, "PBE0-D3(BJ)": 2.58, "r²SCAN": 2.23}, "the_step_across_that_top_in_r²SCAN+rVV10": {"gas's_move_Å": 1.2, "film's_largest_move_Å": 0.6, "top_above_the_minima_on_its_two_sides,_at_the_relaxations'_settings_eV": [0.01, 0.48]}}, "cell 2": {"search": "The potential tried 70 windows and relaxed 214 hops among 112 sites, in 88,356 force calls. The path repeats after 10.8 Å. DFT was run at 1 of its 10 tops, and at 15 of rival paths. It found a dip beside the highest, and so searched on beyond that.", "highest_top": {"energy_above_the_free_gas_eV": {"r²SCAN+rVV10": 3.62, "rev-vdW-DF2": 3.78, "PBE0-D3(BJ)": 4.21, "r²SCAN": 4.0}, "r²SCAN+rVV10": {"it_is": "a converged saddle", "zero-point_energy_above_the_free_gas's_eV": 0.06, "gas's_wavenumbers_per_cm": [210, 280, 390, 570, 1110], "gas's_bonds_Å": [1.337], "nearest_contacts_Å": "O···In 2.12, O···Zn 2.21, O···In 2.37, O···O 2.41, O···O 2.43, O···Ga 2.50", "gas's_Bader_charge": -0.84, "gas's_share_of_its_free_spin": 0.46, "from_its_centre_to_the_untouched_film's_nearest_atom_Å": 1.78, "film's_largest_move_Å": "O 1.44", "film's_strain_energy_eV": 3.86, "film's_bonds_changed": {"broken": {"In–O": 1, "Zn–O": 2}, "made": {"Zn–O": 1}}, "gas's_atoms_from_its_centre_Å": "O -0.45 0.35 0.36; O 0.45 -0.35 -0.36", "film's_atoms_within_4_Å_of_that_centre": "Zn -1.41 -1.42 1.27; O -1.89 -1.42 -0.77; O 1.39 2.13 0.11; In 2.28 0.47 -1.04; O 0.18 -2.43 0.82; Zn 1.20 1.40 1.91; O -0.92 1.67 -1.86; Ga -2.13 0.20 -1.60; O 0.17 -0.03 2.68; Ga -0.33 2.76 -0.28; In 0.05 -2.43 -1.41; O 1.98 -1.38 -2.08; O -2.38 -0.10 2.29; O -1.97 2.63 0.66; O 1.76 1.28 -2.93; Zn -3.32 1.05 1.10; O -3.58 1.12 -0.83; O -0.40 -1.90 -3.42; Ga 2.03 -3.29 1.01"}}, "barrier_to_diffusion_eV": {"r²SCAN+rVV10": 2.55, "rev-vdW-DF2": 2.44, "PBE0-D3(BJ)": 2.66, "r²SCAN": 2.56}, "the_step_across_that_top_in_r²SCAN+rVV10": {"gas's_move_Å": 1.9, "film's_largest_move_Å": 1.1, "smallest_ring_found_that_the_gas_passes_through": "GaIn₂Zn₂O₅", "top_above_the_minima_on_its_two_sides,_at_the_relaxations'_settings_eV": [0.54, 0.12]}}, "cell 3": {"search": "The potential tried 70 windows and relaxed 155 hops among 98 sites, in 82,425 force calls. The path repeats after 11.2 Å. DFT was run at 4 of its 14 tops, and at 1 of rival paths.", "highest_top": {"energy_above_the_free_gas_eV": {"r²SCAN+rVV10": 3.52, "rev-vdW-DF2": 3.43, "PBE0-D3(BJ)": 4.27, "r²SCAN": 3.91}, "r²SCAN+rVV10": {"it_is": "a structure that was relaxed across the path, where the energy was still rising", "zero-point_energy_above_the_free_gas's_eV": 0.05, "gas's_wavenumbers_per_cm": [190, 210, 350, 460, 1230], "gas's_bonds_Å": [1.283], "nearest_contacts_Å": "O···Ga 2.04, O···O 2.12, O···In 2.38, O···O 2.44, O···O 2.46, O···O 2.51", "gas's_Bader_charge": -0.45, "gas's_share_of_its_free_spin": 0.74, "from_its_centre_to_the_untouched_film's_nearest_atom_Å": 1.6, "film's_largest_move_Å": "Zn 2.00", "film's_strain_energy_eV": 2.96, "part_of_that_which_stays_once_the_film_is_relaxed_without_the_gas_eV": 0.72, "film's_bonds_changed": {"broken": {"In–O": 2, "Zn–O": 2}, "made": {"In–O": 2, "Zn–O": 2}}, "gas's_atoms_from_its_centre_Å": "O 0.42 -0.47 0.09; O -0.42 0.47 -0.09", "film's_atoms_within_4_Å_of_that_centre": "Ga 2.07 0.51 0.81; O -2.45 -0.12 0.02; O 0.80 1.19 2.02; O -0.81 -1.69 -1.65; In -1.45 0.19 -2.51; In 1.07 -2.58 -0.80; O 2.47 1.26 -0.88; O -0.81 2.20 -1.77; O 2.22 -1.25 1.66; O 0.63 0.23 -3.08; In 0.85 -0.63 3.14; Zn -0.47 2.70 1.97; Zn -2.86 -0.63 1.83; O 2.75 -1.56 -1.52; In 1.24 2.19 -2.45; Zn -1.97 2.90 -0.43; O -2.27 2.40 1.33; In -2.91 -2.10 -0.90; O -0.40 -3.76 0.09"}}, "barrier_to_diffusion_eV": {"r²SCAN+rVV10": 3.41, "rev-vdW-DF2": 3.09, "PBE0-D3(BJ)": 3.77, "r²SCAN": 3.44}}, "cell 4": {"search": "The potential tried 70 windows and relaxed 193 hops among 94 sites, in 77,883 force calls. The path repeats after 11.0 Å. DFT was run at 7 of its 23 tops, and at 6 of rival paths.", "highest_top": {"energy_above_the_free_gas_eV": {"r²SCAN+rVV10": 3.05, "rev-vdW-DF2": 3.06, "PBE0-D3(BJ)": 3.79, "r²SCAN": 3.44}, "r²SCAN+rVV10": {"it_is": "a converged saddle", "zero-point_energy_above_the_free_gas's_eV": 0.04, "gas's_wavenumbers_per_cm": [150, 180, 240, 340, 1330], "gas's_bonds_Å": [1.258], "nearest_contacts_Å": "O···Zn 2.12, O···O 2.54, O···O 2.60, O···In 2.61, O···O 2.67, O···O 2.69", "gas's_Bader_charge": -0.34, "gas's_share_of_its_free_spin": 0.81, "from_its_centre_to_the_untouched_film's_nearest_atom_Å": 0.69, "film's_largest_move_Å": "O 1.99", "film's_strain_energy_eV": 2.82, "part_of_that_which_stays_once_the_film_is_relaxed_without_the_gas_eV": 0.1, "film's_bonds_changed": {"broken": {"In–O": 5, "Zn–O": 4}, "made": {"Ga–O": 2, "In–O": 1, "Zn–O": 3}}, "gas's_atoms_from_its_centre_Å": "O 0.62 0.12 0.03; O -0.62 -0.12 -0.03", "film's_atoms_within_4_Å_of_that_centre": "Zn 1.47 1.19 1.65; O 0.10 0.28 2.58; O 0.87 -0.92 -2.28; O -0.66 1.96 -1.82; In 1.24 1.10 -2.30; Ga -1.58 -0.40 2.58; In -1.24 -1.26 -2.53; Ga 1.38 -2.43 -1.31; Zn -2.46 1.38 -1.31; O -2.14 -1.80 1.38; O 1.17 -2.86 0.49; Zn -0.78 -3.00 0.66; O -0.68 -2.82 -1.33; O -0.07 2.78 1.57; O -2.99 -0.45 -1.25; Zn -0.76 3.31 -0.21; O -2.99 0.57 1.57; O 2.87 1.83 0.44; O 3.25 -0.49 1.83; Ga -3.72 -0.91 0.49; O -2.71 2.88 -0.06"}}, "barrier_to_diffusion_eV": {"r²SCAN+rVV10": 2.43, "rev-vdW-DF2": 2.29, "PBE0-D3(BJ)": 2.59, "r²SCAN": 2.45}, "the_step_across_that_top_in_r²SCAN+rVV10": {"gas's_move_Å": 0.6, "film's_largest_move_Å": 1.9, "top_above_the_minima_on_its_two_sides,_at_the_relaxations'_settings_eV": [0.57, 0.83]}}, "cell 5": {"search": "The potential tried 70 windows and relaxed 146 hops among 93 sites, in 76,815 force calls. The path repeats after 10.9 Å. DFT was run at 3 of its 12 tops, and at 6 of rival paths. It found a dip beside the highest, and so searched on beyond that.", "highest_top": {"energy_above_the_free_gas_eV": {"r²SCAN+rVV10": 3.21, "rev-vdW-DF2": 3.22, "PBE0-D3(BJ)": 4.02, "r²SCAN": 3.61}, "r²SCAN+rVV10": {"it_is": "the highest of a few structures that were relaxed across the path, as no saddle converged near the proposed one", "zero-point_energy_above_the_free_gas's_eV": 0.06, "gas's_wavenumbers_per_cm": [200, 280, 350, 380, 1330], "gas's_bonds_Å": [1.262], "nearest_contacts_Å": "O···Zn 2.13, O···O 2.27, O···In 2.27, O···O 2.35, O···O 2.37, O···O 2.45", "gas's_Bader_charge": -0.39, "gas's_share_of_its_free_spin": 0.78, "from_its_centre_to_the_untouched_film's_nearest_atom_Å": 1.78, "film's_largest_move_Å": "O 1.03", "film's_strain_energy_eV": 1.93, "film's_bonds_changed": {"broken": {"In–O": 4, "Zn–O": 1}, "made": {"Zn–O": 2}}, "gas's_atoms_from_its_centre_Å": "O -0.53 -0.06 0.33; O 0.53 0.06 -0.33", "film's_atoms_within_4_Å_of_that_centre": "O 0.93 -2.26 -0.04; Zn 0.74 -1.25 -1.99; O 0.73 2.30 -0.64; In -0.76 -2.16 1.16; Zn -1.11 1.82 -1.48; O 1.37 0.03 2.22; O -0.22 0.39 -2.64; In 2.06 1.56 0.99; O -2.59 1.00 -0.08; Zn 2.37 -1.48 1.13; O 3.13 0.03 0.06; O -2.20 -2.28 -0.33; O -1.43 -0.95 2.70; O -1.26 1.99 2.29; Zn -2.70 0.51 1.94; Ga -3.32 -0.75 -0.58; In -0.03 0.40 3.73; O -0.31 -2.51 -3.01; O 2.26 -0.85 -3.11"}}, "barrier_to_diffusion_eV": {"r²SCAN+rVV10": 2.64, "rev-vdW-DF2": 2.46, "PBE0-D3(BJ)": 2.82, "r²SCAN": 2.68}}}, "notes_on_the_results": {"doubts": ["The gas broke up or bonded to the film in r²SCAN+rVV10's runs at 4 of 58 sites and tops. Those runs are left out. Many starts force it into tight places, so that share isn't a likelihood. Such a reaction could hold it more tightly, or carry it through in another form. A path also has to go round any hop in which it reacts, which can make the barrier far higher.", "At cell 1's highest top, the gas has taken 0.4 of an electron, so it's partly an ion, which semilocal functionals tend to favour.", "At cell 1's highest top, some of the gas's spin has passed to the film.", "The search in cell 1 stopped at its limit, so a lower path is more likely to have been missed there.", "At cell 2's highest top, the gas has taken 0.8 of an electron, so it's partly an ion, which semilocal functionals tend to favour.", "At cell 2's highest top, some of the gas's spin has passed to the film.", "In r²SCAN+rVV10 the gas stops in a dip beside cell 2's highest top, and the top beyond that dip wasn't found, so the value is only a lower bound for that path.", "The search in cell 2 stopped at its limit, so a lower path is more likely to have been missed there.", "The relaxations from the two sides of cell 3's highest top ended in about the same place, so DFT hasn't shown what it joins.", "At cell 3's highest top, no saddle was accepted, and the energy was still rising along the proposed direction, so that value could be too low or too high.", "At cell 3's highest top, the gas has taken 0.5 of an electron, so it's partly an ion, which semilocal functionals tend to favour.", "At cell 3's highest top, some of the gas's spin has passed to the film.", "The search in cell 3 stopped at its limit, so a lower path is more likely to have been missed there.", "Across cell 4's highest top the gas's centre moves only 0.6 Å, so there it only turns or shifts, and a lower path may avoid that.", "At cell 4's highest top, the gas has taken 0.3 of an electron, so it's partly an ion, which semilocal functionals tend to favour.", "In cell 4, r²SCAN+rVV10 confirmed no saddle at 1 of the path's tops, and slid well aside and below the proposal there, so the value may be too low.", "The search in cell 4 stopped at its limit, so a lower path is more likely to have been missed there.", "The relaxations from the two sides of cell 5's highest top ended in about the same place, so DFT hasn't shown what it joins.", "At cell 5's highest top, the gas has taken 0.4 of an electron, so it's partly an ion, which semilocal functionals tend to favour.", "At cell 5's highest top, some of the gas's spin has passed to the film.", "In r²SCAN+rVV10 the gas stops in a dip beside cell 5's highest top, and the top beyond that dip wasn't found, so the value is only a lower bound for that path.", "The search in cell 5 stopped at its limit, so a lower path is more likely to have been missed there.", "At cell 5's lowest site, the gas has taken 0.3 of an electron, so it's partly an ion, which semilocal functionals tend to favour."]}, "run_times": ["r²SCAN+rVV10 relaxation and vibrations of the free gas, in VASP (2 atoms): 442 s on 16 vCPUs (AMD EPYC).", "single points in r²SCAN+rVV10, then rev-vdW-DF2, then r²SCAN, then PBE0-D3(BJ), in VASP, 12 runs (2 to 107 atoms): 340 to 26,692 s each on 16 vCPUs (AMD EPYC, Intel Xeon).", "r²SCAN+rVV10 relaxation of the film alone, in VASP, 13 runs (105 atoms): 602 to 9,996 s each on 16 vCPUs (AMD EPYC, Intel Xeon).", "the search for sites and paths with the learned potential PET-MAD-S 1.6, 5 runs (107 atoms): 9,507 to 12,365 s each on 16 vCPUs (AMD EPYC).", "r²SCAN+rVV10 relaxation of the gas at a site, in VASP, 11 runs (107 atoms): 1,293 to 5,727 s each on 16 vCPUs (AMD EPYC, Intel Xeon).", "r²SCAN+rVV10 search for the saddle at a top, in VASP, 49 runs (107 atoms): 2,438 to 28,273 s each on 16 vCPUs (AMD EPYC, Intel Xeon).", "r²SCAN+rVV10 relaxations from both sides of the highest top, in VASP, 6 runs (107 atoms): 7,653 to 22,482 s each on 16 vCPUs (AMD EPYC, Intel Xeon).", "single points in VASP, with no result as it passed its time limit, 4 runs: 28,804 s each on 16 vCPUs (AMD EPYC, Intel Xeon).", "single points in r²SCAN+rVV10, then rev-vdW-DF2, then r²SCAN, then PBE0-D3(BJ), in VASP, 4 runs (107 atoms): 17,171 to 24,201 s each on 32 vCPUs (AMD EPYC, Intel Xeon).", "single points in r²SCAN+rVV10, in VASP, 10 runs (105 atoms): 1,359 to 4,634 s each on 16 vCPUs (AMD EPYC, Intel Xeon).", "r²SCAN+rVV10 vibrations of the gas in the held film, in VASP, 9 runs (107 atoms): 3,123 to 4,585 s each on 16 vCPUs (AMD EPYC, Intel Xeon).", "a search for the saddle at a top, in VASP, with no result as it passed its time limit, 2 runs: 28,804 s each on 16 vCPUs (AMD EPYC, Intel Xeon).", "r²SCAN+rVV10 search for the saddle at a top, in VASP, 2 runs (107 atoms): 14,744 to 27,524 s each on 32 vCPUs (Intel Xeon).", "the gas's vibrations in the held film, in VASP, with no result as it passed its time limit: 14,404 s on 16 vCPUs (Intel Xeon).", "r²SCAN+rVV10 vibrations of the gas in the held film, in VASP (107 atoms): 4,816 s on 32 vCPUs (Intel Xeon)."]}